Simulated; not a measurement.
{"title": "HCl breaking the Ge–Ge back bond of (*Ge)₃Ge(NH₂), on Ge(111), with one H on each top Ge atom", "sort": "cleavage of a back bond", "process": "chemical etching, by neutral molecules or atoms in a vacuum, with no ions, light or solvent", "equation": "(*Ge)₃Ge(NH₂) + HCl(g) → (*Ge)₂GeCl(NH₂) + *GeH", "notation": "A star marks an atom that is bound to the rest of the solid, a dot a dangling bond, and (g) one molecule or atom in the gas.", "surface": "Ge(111), with one H on each top Ge atom. On the reacting Ge atom, NH₂ took the place of H.", "molecules": ["HCl, hydrogen chloride"], "series": [{"series": "A molecule breaks one of a surface atom's bonds (the proton's relay: none; the surface: Ge(111), with one H on each top Ge atom; the site: 1; the bond: to *Ge (a back bond); the atom's end groups: (NH₂); the atom's bonds to the solid: 3)", "what_changes": "the etchant", "here": "HCl"}, {"series": "A molecule breaks one of a surface atom's bonds (the etchant: HCl; the proton's relay: none; the surface: Ge(111), with one H on each top Ge atom; the site: 1; the bond: to *Ge (a back bond); the atom's bonds to the solid: 3)", "what_changes": "the atom's end groups", "here": "(NH₂)"}, {"series": "A molecule breaks one of a surface atom's bonds (the etchant: HCl; the proton's relay: none; the atom's end groups: (NH₂); the atom's bonds to the solid: 3; the kind of bond: one to the solid)", "what_changes": "the surface and its site, and where an atom has unlike bonds the one that breaks", "here": "Ge(111), with one H on each top Ge atom; site 1; (*Ge)₃Ge(NH₂); bond to *Ge (a back bond)"}], "method": {"slab": "The slab was cut from the bulk crystal, with 3 bilayers and an H-capped back. The lowest bilayer and its H are held. For this record DFT relaxed all but the 27 held atoms of the slab's 74 (Ge₅₄NH₁₉), in a periodic cell of 12.00 by 12.00 Å at 120° (1.25 nm²) that is 25 Å high.", "dft": "Plane-wave PAW DFT, with a cutoff of 510 eV (around which the plane waves fade out), a 2×2 mesh of k-points shifted from Γ by 0.5 and 0.5 of a step, Gaussian smearing of 0.01 eV and a dipole correction. Each gas is one molecule in a box, at the same cutoff. Structures were converged on r²SCAN+rVV10's own forces, to 0.03 eV/Å unless a doubt says otherwise, by our optimiser, in which a learned potential only chooses the next point. Each energy is then a single point with a search for lower electronic states, magnetic ones included. The values in HSE06-D3(BJ), rev-vdW-DF2, RPBE and ωB97M-V are such single points on r²SCAN+rVV10's structures, and not those methods' own minima or saddles. RPBE has no dispersion term, so can put a state that dispersion binds, as it does a large adsorbed molecule, far too high.", "search": "Paths were searched with the potential PET-MAD (PET-MAD-S 1.6, learned from r²SCAN without spin), with D3(BJ) added. From 3 choices of reacting atoms it relaxed 107 poses with the bonds half made, tried to climb from 16 of them to saddles, and drove the bonds from 26 other starts, and found 1 path. 3 of the lowest paths were then tried in DFT. The record gives one that runs downhill from the gas if there is one, and otherwise the lowest, preferring those without side reactions. Each saddle has a negative curvature in DFT, and was followed down on both sides. A lower path, or another reaction altogether, may exist. Any barrier between the gas and the path's start wasn't searched for in DFT. Beside those counts, a second search from 32 new starts, with another learned potential, offered DFT two further paths. The path that is given came from it. Adsorbed forms were then sought again, by 226 relaxations on PET-MAD, this time also keeping those in which a proton passes to a base. Some began on the nearby NH₂ groups, which was only tried for hydrogen halides. DFT relaxed 2 of the new forms, which gave the adsorbed complex.", "zero_point_terms": "They are harmonic, from the vibrations of 14 atoms at and around the reacting bonds, with all the others held.", "warnings": "The optimiser's points go through the program's interface for dynamics, which can warn of a trajectory's energy whenever the search jumps to an unrelated structure. A real change of electronic state at a given structure shows against its single point, and is then listed as a doubt."}, "known_errors": ["Where 17 saddles from the same search were set against experiments, mostly for small molecules on silicon and metals, r²SCAN+rVV10's energy from the gas was off by 0.38 eV on average (70% of their mean size), and too low in 16. Against seven measured activation energies of eliminations from silanes, halodisilanes and germanes in the gas, r²SCAN+rVV10 with zero-point terms was off by 0.18 eV on average (8%), and missed our mark on the changes between like reactions (0.28 eV off, or about 100% of their mean size). On those molecules ωB97M-V (7%) and CCSD(T) (5%) met our marks. The highest step of one atom's removal didn't predict the measured activation energies of eight whole etches of Si and SiO₂, and missed our mark. Three of those, all by halogens or their atoms, had a stage for which no path to a stable product was found, and the other five were off by 0.8 eV on average (about 80%).", "In a random 44 steps with a whole barrier, a harder search from another seed moved that by a mean 0.04 eV (3%), and lowered no highest saddle by over 0.05 eV, but in two it found only a barrier 0.3 or 0.5 eV (5 or 48%) higher. Of eight with a partial or stray path, it lowered one by 1.05 eV (75% of those barriers' mean). Of 11 with no barrier, it gave a saddle in one. ", "Energies are electronic ones, extrapolated to no smearing, with no zero-point, thermal or entropy terms and no spin–orbit coupling. They hold for this slab and coverage, and the slab's size wasn't varied for this case.", "A lower adsorbed form may still lie nearby. "], "doubts": ["Some of these results are doubtful; see the notes after them."], "reacting_bonds": {"mechanism_searched": "The reacting Ge atom gains Cl, and the Ge atom from which it parts gains H.", "site_and_mechanism": "directly", "bonds_to_form": ["Ge46–Cl75", "Ge40–H76"], "bonds_to_break": ["Cl75–H76", "Ge46–Ge40"]}, "outcome": "One saddle was found on the path.", "values": [{"quantity": "barrier", "definition": "The energy of the saddle less that of the adsorbed complex. The path itself starts 0.53 eV above the latter, and no barrier between those two was calculated.", "eV": {"r²SCAN+rVV10": 1.98, "HSE06-D3(BJ)": 2.12, "rev-vdW-DF2": 1.9, "RPBE": 2.05, "ωB97M-V": 2.16}, "agreement": "The slab's 4 methods with dispersion span 0.26 eV, or 13% of r²SCAN+rVV10's value.", "zero_point_term_to_add_eV": {"r²SCAN+rVV10": -0.17}}, {"quantity": "saddle's energy from the gas", "definition": "The energy of the saddle less that of the reactants apart. It's negative where the saddle lies below the gas's level.", "eV": {"r²SCAN+rVV10": 1.28, "HSE06-D3(BJ)": 1.39, "rev-vdW-DF2": 1.23, "RPBE": 1.82, "ωB97M-V": 1.53}, "agreement": "The slab's 4 methods with dispersion agree on the sign, and span 0.30 eV, or 23% of r²SCAN+rVV10's value. RPBE, without dispersion, has the same sign as r²SCAN+rVV10.", "zero_point_term_to_add_eV": {"r²SCAN+rVV10": -0.02}}, {"quantity": "reverse barrier", "definition": "The energy of the saddle less that of the path's end.", "eV": {"r²SCAN+rVV10": 1.0, "HSE06-D3(BJ)": 1.06, "rev-vdW-DF2": 0.89, "RPBE": 0.92, "ωB97M-V": 1.29}, "agreement": "The slab's 4 methods with dispersion span 0.40 eV, or 40% of r²SCAN+rVV10's value.", "zero_point_term_to_add_eV": {"r²SCAN+rVV10": -0.08}}, {"quantity": "adsorption energy", "definition": "The energy of the adsorbed complex less that of the reactants apart. It's negative where the gas binds, and includes a proton's move to a base. Only places near the reacting sites were searched.", "eV": {"r²SCAN+rVV10": -0.7, "HSE06-D3(BJ)": -0.73, "rev-vdW-DF2": -0.67, "RPBE": -0.23, "ωB97M-V": -0.63}, "agreement": "The slab's 4 methods with dispersion agree on the sign, and span 0.10 eV, or 14% of r²SCAN+rVV10's value. RPBE, without dispersion, has the same sign as r²SCAN+rVV10.", "zero_point_term_to_add_eV": {"r²SCAN+rVV10": 0.16}}, {"quantity": "reaction energy", "definition": "The energy of the path's end less that of the reactants apart. It's negative where the step releases energy. The product is the minimum in which this path ends, and may not be the lowest.", "eV": {"r²SCAN+rVV10": 0.28, "HSE06-D3(BJ)": 0.33, "rev-vdW-DF2": 0.34, "RPBE": 0.89, "ωB97M-V": 0.24}, "agreement": "The slab's 4 methods with dispersion agree on the sign, and span 0.10 eV, or 36% of r²SCAN+rVV10's value. RPBE, without dispersion, has the same sign as r²SCAN+rVV10.", "zero_point_term_to_add_eV": {"r²SCAN+rVV10": 0.06}}, {"quantity": "reaction energy to the lowest product found", "definition": "The same equation's energy, to the lowest product found, which was built from another halogen's product of this step, and relaxed by DFT. No path to that product was calculated. This case's series take this value. Its route or site: directly. In it Ge40 is bonded to H76, Ge31, Ge49 and Ge50; Ge46 is bonded to N72, Cl75, Ge39 and Ge37; Cl75 is bonded to Ge46; H76 is bonded to Ge40.", "eV": {"r²SCAN+rVV10": 0.21, "HSE06-D3(BJ)": 0.28, "rev-vdW-DF2": 0.27, "RPBE": 0.81, "ωB97M-V": 0.24}, "agreement": "The slab's 4 methods with dispersion agree on the sign, and span 0.07 eV, or 33% of r²SCAN+rVV10's value. RPBE, without dispersion, has the same sign as r²SCAN+rVV10."}], "rate_constants": {"about": "log₁₀ of rates in s⁻¹ over one saddle at one site, by harmonic transition-state theory. Each takes its method's energies, and r²SCAN+rVV10's quantum vibrations of the atoms that the zero-point terms cover, with those under 50 cm⁻¹ raised to that. The spread is that of the methods with dispersion. It isn't the whole error, since tunnelling, other paths, anharmonic motion and the other atoms' entropy are left out. None is given where a barrier is too low for the theory, or from a molecule that the method binds by under 3kT. They haven't been checked against measurements, and aren't rates of growth or etching.", "tables": [{"of": "From the gas over the saddle. It's for a free site and an ideal gas at 1 Torr, and holds while adsorbed molecules mostly desorb again. None is given where they would mostly fill the site.", "rates": [{"celsius": 25, "log10_per_second": {"r²SCAN+rVV10": -18.8, "HSE06-D3(BJ)": -20.7, "rev-vdW-DF2": -17.9, "RPBE": -27.8, "ωB97M-V": -23.0}, "spread_in_decades": 5.1}, {"celsius": 250, "log10_per_second": {"r²SCAN+rVV10": -9.7, "HSE06-D3(BJ)": -10.7, "rev-vdW-DF2": -9.1, "RPBE": -14.8, "ωB97M-V": -12.1}, "spread_in_decades": 3.0}, {"celsius": 600, "log10_per_second": {"r²SCAN+rVV10": -4.7, "HSE06-D3(BJ)": -5.3, "rev-vdW-DF2": -4.4, "RPBE": -7.8, "ωB97M-V": -6.1}, "spread_in_decades": 1.7}]}, {"of": "From the adsorbed complex over the saddle. The molecule can desorb instead, so this doesn't rank gases by how readily they react.", "rates": [{"celsius": 25, "log10_per_second": {"r²SCAN+rVV10": -18.1, "HSE06-D3(BJ)": -20.4, "rev-vdW-DF2": -16.7, "RPBE": null, "ωB97M-V": -21.0}, "spread_in_decades": 4.3}, {"celsius": 250, "log10_per_second": {"r²SCAN+rVV10": -4.7, "HSE06-D3(BJ)": -6.0, "rev-vdW-DF2": -3.9, "RPBE": null, "ωB97M-V": -6.4}, "spread_in_decades": 2.5}, {"celsius": 600, "log10_per_second": {"r²SCAN+rVV10": 2.5, "HSE06-D3(BJ)": 1.7, "rev-vdW-DF2": 3.0, "RPBE": null, "ωB97M-V": 1.5}, "spread_in_decades": 1.5}]}, {"of": "Backwards from the path's end over the saddle.", "rates": [{"celsius": 25, "log10_per_second": {"r²SCAN+rVV10": -2.8, "HSE06-D3(BJ)": -3.8, "rev-vdW-DF2": -1.0, "RPBE": -1.5, "ωB97M-V": -7.7}, "spread_in_decades": 6.7}, {"celsius": 250, "log10_per_second": {"r²SCAN+rVV10": 4.0, "HSE06-D3(BJ)": 3.5, "rev-vdW-DF2": 5.1, "RPBE": 4.8, "ωB97M-V": 1.2}, "spread_in_decades": 3.9}, {"celsius": 600, "log10_per_second": {"r²SCAN+rVV10": 7.7, "HSE06-D3(BJ)": 7.4, "rev-vdW-DF2": 8.3, "RPBE": 8.1, "ωB97M-V": 6.0}, "spread_in_decades": 2.3}]}]}, "notes": ["In the adsorbed complex a proton is already shared or has passed to a base, and no other bond has changed. That is the lowest state found before the highest saddle."], "states": {"about": "All of these are r²SCAN+rVV10's, unless a key names another method. An atom's number is its place in the cell, and a bonded neighbour is any atom within about 1.3 times the sum of the covalent radii, which at a saddle can be a mere contact. Energies count from the surface before the step, with any arriving gas far away. An imaginary wavenumber is from DFT's curvature along a direction that the optimiser's model gave, so its size is a lower limit. Stiff vibrations are the harmonic ones above 1300 cm⁻¹, of the atoms around the reacting bonds alone. Bader's charges are left out where their basins were doubtful, and on a slab with covalent bonds between like atoms, where their signs can mislead. Löwdin's are on another scale, and are too positive by the electrons that their orbitals miss, as their mean shows. A slab's gap and edges are those of the whole thin slab at its k-points, surface states and underside included, so they aren't the material's own. Those points omit Γ, so they can overstate even the slab's gap, and serve only to compare states. Where a molecule has no bound empty level, its LUMO is a state of its box. The dipole is the whole cell's, and is positive where its positive end is on top.", "in_order": [{"state": "the surface before the step", "is": "a minimum", "lengths_Å": {"Ge46–Ge40": 2.45}, "stiff_vibrations_per_cm": [1562, 2025, 2030, 3483, 3573], "bonded_neighbours_Å": {"Ge40": "Ge50 2.44, Ge49 2.44, Ge31 2.44, Ge46 2.45", "Ge46": "N72 1.86, Ge39 2.44, Ge37 2.44, Ge40 2.45"}, "loewdin_charges_e": {"Ge40": -0.02, "Ge46": 0.42, "mean of all atoms": 0.03}, "gap_eV": {"r²SCAN+rVV10": 1.48, "HSE06-D3(BJ)": 1.82}, "band_edges_from_the_vacuum_eV": {"r²SCAN+rVV10": {"highest_filled": -4.57, "lowest_empty": -3.09}, "HSE06-D3(BJ)": {"highest_filled": -4.75, "lowest_empty": -2.93}}, "dipole_e_Å": 0.08}, {"state": "the arriving gas", "is": "a molecule of HCl", "lengths_Å": {"Cl75–H76": 1.28}, "stiff_vibrations_per_cm": [2972], "bonded_neighbours_Å": {"Cl75": "H76 1.28", "H76": "Cl75 1.28"}, "loewdin_charges_e": {"Cl75": -0.19, "H76": 0.28, "mean of all atoms": 0.05}, "homo_lumo_gap_eV": {"r²SCAN+rVV10": 7.77, "HSE06-D3(BJ)": 8.29}}, {"state": "the adsorbed complex", "is": "a minimum off the path, the lowest that was found before the step's heavy atoms react, which may lie at another site", "energy_eV": -0.7, "lengths_Å": {"Cl75–H76": 3.42, "H76–N72": 1.02, "Cl75–H73": 1.8}, "stiff_vibrations_per_cm": [1317, 1562, 1582, 2014, 2017, 2153, 3456, 3540], "bonded_neighbours_Å": {"N72": "H74 1.02, H76 1.02, H73 1.10, Ge46 1.99", "H73": "N72 1.10", "Cl75": "none", "H76": "N72 1.02"}, "loewdin_charges_e": {"N72": -0.62, "H73": 0.3, "Cl75": -0.62, "H76": 0.35, "mean of all atoms": 0.03}, "gap_eV": {"r²SCAN+rVV10": 1.48, "HSE06-D3(BJ)": 1.82}, "dipole_e_Å": -0.34, "other_bonds_since_the_reactants": "N72–H76 formed"}, {"state": "the path's start", "is": "a minimum", "energy_eV": -0.17, "lengths_Å": {"Ge46–Cl75": 4.73, "Ge40–H76": 3.76, "Cl75–H76": 1.29, "Ge46–Ge40": 2.46}, "stiff_vibrations_per_cm": [1560, 1944, 2050, 2750, 3484, 3570], "bonded_neighbours_Å": {"Ge40": "Ge50 2.44, Ge49 2.44, Ge31 2.45, Ge46 2.46", "Ge46": "N72 1.86, Ge39 2.44, Ge37 2.44, Ge40 2.46", "Cl75": "H76 1.29", "H76": "Cl75 1.29"}, "loewdin_charges_e": {"Ge40": -0.03, "Ge46": 0.42, "Cl75": -0.2, "H76": 0.25, "mean of all atoms": 0.03}, "gap_eV": {"r²SCAN+rVV10": 1.47, "HSE06-D3(BJ)": 1.82}, "dipole_e_Å": -0.12}, {"state": "the saddle", "is": "a saddle", "energy_eV": 1.28, "lengths_Å": {"Ge46–Cl75": 3.12, "Ge40–H76": 1.75, "Cl75–H76": 2.0, "Ge46–Ge40": 2.93}, "angles_deg": {"H76–Cl75–Ge46": 33, "Ge40–Ge46–Cl75": 71, "Cl75–H76–Ge40": 139, "Ge46–Ge40–H76": 35}, "imaginary_wavenumber_per_cm": 405, "stiff_vibrations_per_cm": [1541, 2058, 2116, 3442, 3571], "bonded_neighbours_Å": {"Ge40": "H76 1.75, Ge50 2.43, Ge49 2.45, Ge31 2.49, Ge46 2.93", "Ge46": "H76 1.81, N72 1.82, Ge37 2.42, Ge39 2.43, Ge40 2.93", "Cl75": "none", "H76": "Ge40 1.75, Ge46 1.81"}, "loewdin_charges_e": {"Ge40": 0.1, "Ge46": 0.54, "Cl75": -0.54, "H76": 0.07, "mean of all atoms": 0.03}, "gap_eV": {"r²SCAN+rVV10": 1.42, "HSE06-D3(BJ)": 1.79}, "dipole_e_Å": -0.37}, {"state": "the path's end", "is": "a minimum", "energy_eV": 0.28, "lengths_Å": {"Ge46–Cl75": 2.23, "Ge40–H76": 1.53, "Cl75–H76": 2.81, "Ge46–Ge40": 3.57}, "stiff_vibrations_per_cm": [1562, 2059, 2066, 2070, 3466, 3554], "bonded_neighbours_Å": {"Ge40": "H76 1.53, Ge31 2.40, Ge50 2.41, Ge49 2.41", "Ge46": "N72 1.86, Cl75 2.23, Ge39 2.47, Ge37 2.47", "Cl75": "Ge46 2.23", "H76": "Ge40 1.53"}, "loewdin_charges_e": {"Ge40": 0.12, "Ge46": 0.62, "Cl75": -0.3, "H76": -0.07, "mean of all atoms": 0.03}, "gap_eV": {"r²SCAN+rVV10": 1.54, "HSE06-D3(BJ)": 1.89}, "dipole_e_Å": -0.01}]}, "structures": {"about": "Positions in Å of the reacting groups and the atoms that hold them, with the vacuum along +z. The minima and saddles are r²SCAN+rVV10's. The slab is periodic in its plane, so two bonded atoms may be printed a cell apart.", "the path's start": "Ge31 6.01 8.08 11.62; Ge37 1.99 8.08 14.04; Ge39 4.00 4.61 14.05; Ge40 5.99 8.06 14.06; Ge46 3.97 6.91 14.85; Ge49 8.01 6.92 14.84; Ge50 6.01 10.39 14.79; N72 3.77 6.80 16.70; Cl75 6.33 8.46 18.64; H76 6.26 9.25 17.62", "the saddle": "Ge31 5.97 8.04 11.67; Ge37 1.97 8.16 13.95; Ge39 4.01 4.54 14.10; Ge40 6.14 8.11 14.16; Ge46 3.66 6.78 14.99; Ge49 8.16 6.95 14.90; Ge50 6.00 10.43 14.89; N72 2.99 6.75 16.68; Cl75 5.95 6.02 16.98; H76 5.40 7.11 15.39", "the path's end": "Ge31 6.08 8.12 11.50; Ge37 1.90 8.06 14.18; Ge39 3.94 4.53 14.18; Ge40 6.08 8.12 13.89; Ge46 3.32 6.52 15.50; Ge49 7.96 6.91 14.80; Ge50 5.96 10.35 14.80; N72 2.13 5.84 16.76; Cl75 4.85 7.40 16.86; H76 4.76 7.35 14.06"}, "notes_on_the_results": {"doubts": ["The path's start lies 0.53 eV above the adsorbed complex. No path up to it was converged, so a higher saddle may lie there."]}, "run_times": ["relaxations with the learned potential PET-MAD and D3(BJ) (74 atoms): 60 s on 8 vCPUs (AMD EPYC).", "r²SCAN+rVV10 relaxation, with the learned potential PET-MAD choosing the steps, 10 runs (74 to 76 atoms): 67 to 192 s each on 16 vCPUs (AMD EPYC, AMD EPYC 9755, Intel Xeon).", "r²SCAN+rVV10 single point, with a search for lower electronic states, 11 runs (74 to 76 atoms): 97 to 270 s each on 16 vCPUs (AMD EPYC, AMD EPYC 9755, Intel Xeon).", "search for the step's paths with the learned potential PET-MAD and D3(BJ) (76 atoms): 2,880 s on 16 vCPUs (AMD EPYC).", "starts for a second search with the learned potential PET-MAD and D3(BJ) (76 atoms): 292 s on 8 vCPUs (AMD EPYC).", "searches for saddles and their ends with a learned potential, and not DFT (76 atoms): 15 s on one shared H100.", "single points on a second search's paths with the learned potential PET-MAD and D3(BJ) (76 atoms): 39 s on 4 vCPUs (AMD EPYC).", "r²SCAN+rVV10 relaxation of a molecule in the DFT code, with the learned potential PET-MAD choosing the steps (2 atoms): 11 s on 8 vCPUs (AMD EPYC).", "r²SCAN+rVV10 single point of a molecule in the DFT code, with a search for lower electronic states (2 atoms): 14 s on 8 vCPUs (AMD EPYC).", "r²SCAN+rVV10 search for saddles and their ends in the DFT code, with the learned potential PET-MAD choosing the steps (76 atoms): 1,778 s on 16 vCPUs (Intel Xeon).", "rev-vdW-DF2 single point, with a search for lower electronic states, 3 runs (74 to 76 atoms): 59 to 168 s each on 16 vCPUs (AMD EPYC, AMD EPYC 9755, Intel Xeon).", "RPBE single point, with a search for lower electronic states, 3 runs (74 to 76 atoms): 54 to 253 s each on 16 vCPUs (AMD EPYC, AMD EPYC 9755, Intel Xeon).", "HSE06-D3(BJ) single point, with a search for lower electronic states, 2 runs (76 atoms): 21 to 24 s each on one H100.", "ωB97M-V single point, with a search for lower electronic states, 2 runs (76 atoms): 51 to 55 s each on one H100.", "rev-vdW-DF2 single point of a molecule in the DFT code, with a search for lower electronic states (2 atoms): 8 s on 8 vCPUs (AMD EPYC).", "RPBE single point of a molecule in the DFT code, with a search for lower electronic states (2 atoms): 5 s on 8 vCPUs (AMD EPYC).", "HSE06-D3(BJ) single point of a molecule in the DFT code, with a search for lower electronic states (2 atoms): 11 s on 8 vCPUs (AMD EPYC).", "ωB97M-V single point of a molecule in the DFT code, with a search for lower electronic states (2 atoms): 29 s on 8 vCPUs (AMD EPYC).", "HSE06-D3(BJ) single point, with a search for lower electronic states (74 atoms): 841 s on 16 vCPUs (Intel Xeon).", "ωB97M-V single point, with a search for lower electronic states (74 atoms): 1,991 s on 16 vCPUs (AMD EPYC).", "rev-vdW-DF2 single points on 3 structures in the DFT code, with a search for lower electronic states (76 atoms): 649 s on 16 vCPUs (Intel Xeon).", "RPBE single points on 3 structures in the DFT code, with a search for lower electronic states (76 atoms): 253 s on 16 vCPUs (AMD EPYC).", "HSE06-D3(BJ) single points on 3 structures in the DFT code, with a search for lower electronic states (76 atoms): 1,914 s on 16 vCPUs (AMD EPYC).", "ωB97M-V single points on 3 structures in the DFT code, with a search for lower electronic states (76 atoms): 5,490 s on 16 vCPUs (AMD EPYC).", "r²SCAN+rVV10 force constants by finite differences in the DFT code, 5 runs (74 to 76 atoms): 861 to 1,815 s each on 16 vCPUs (AMD EPYC, Intel Xeon).", "r²SCAN+rVV10 force constants by finite differences in the DFT code (2 atoms): 21 s on 8 vCPUs (AMD EPYC).", "search for adsorbed complexes with the learned potential PET-MAD and D3(BJ), 2 runs (76 atoms): 389 to 495 s each on 16 vCPUs (AMD EPYC)."]}